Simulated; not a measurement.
{"formula": "Fe2WO6", "space_group": "Pbcn", "property": "dielectric response", "method": {"name": "r²SCAN+U (U = 2.5 eV on Fe and 3 eV on W) finite displacements for the vibrations and the Born charges, by forces and Berry phases, and HSE06 perturbation theory for the electronic permittivity, at 0 K, in its magnetic order", "program": "dft", "known_error": "In our tests of this method on magnetic insulators in which HSE06 gave a value, most of them with a U, the electronic permittivity was typically 5% from the measured one (12 crystals, whose mean errors reached 10%), and the static one typically 7% (15, many measured at room temperature, whose mean errors reached 21%)."}, "notes": ["The indices and the reflectance, at normal incidence, hold well below the gap and above the vibrations, and the polarisability is by Clausius and Mossotti's relation. A single permittivity is a mean over directions, and the single index and the reflectance follow from the mean electronic permittivity. The principal indices are listed lowest first, and the birefringence is their spread.", "Tensors have x along a and y in the plane of a and b, and a Born tensor is that of the atom at its site's listed position, with a row for each direction of the field. An element's sites are numbered in the structure's order.", "The listed frequencies are harmonic, at Γ and transverse, with each degenerate set given once. Stability away from Γ wasn't calculated.", "The values leave out spin–orbit coupling.", "The remaining notes are on the crystal's structure and ground state.", "In our tests on oxides, the gap in r²SCAN with a U missed measured ones by 0.5 eV on average, and was about as often too wide as too narrow.", "r²SCAN+U can choose the wrong magnetic order, or give one to a crystal that really has none."], "caution": "Some of these results are doubtful; see the notes after them.", "structure": {"cell": {"a": 4.576, "b": 16.739, "c": 4.977}, "sites": [["Fe", "4c", 0, 0.0554, 0.25], ["Fe", "4c", 0, 0.7247, 0.25], ["W", "4c", 0, 0.3858, 0.25], ["O", "8d", 0.2237, 0.2975, 0.0829], ["O", "8d", 0.2269, 0.3739, 0.5689], ["O", "8d", 0.2379, 0.0412, 0.5952]], "relaxed_in": "r²SCAN+U (U = 2.5 eV on Fe and 3 eV on W)", "starting_structure": "a measured one from the Crystallography Open Database"}, "values": {"static_permittivity": 40.2, "electronic_permittivity": 6.13, "ionic_permittivity": 34.1, "refractive_index": 2.48, "principal_refractive_indices": [2.408, 2.497, 2.52], "birefringence": 0.112, "reflectance_below_the_gap": 0.18, "electronic_polarisability_Å3_per_formula_unit": 14.4, "static_permittivity_tensor": [[46.1, 0, 0], [0, 31.4, 0], [0, 0, 43.1]], "electronic_permittivity_tensor": [[6.35, 0, 0], [0, 5.8, 0], [0, 0, 6.24]], "born_charges_e": [{"site": "Fe1", "mean": 4.57, "tensor": [[5.04, 0, -0.34], [0, 4.07, 0], [-0.47, 0, 4.6]]}, {"site": "Fe2", "mean": 4.1, "tensor": [[3.75, 0, -0.55], [0, 4.2, 0], [0.05, 0, 4.36]]}, {"site": "W", "mean": 8.55, "tensor": [[8.67, 0, -0.13], [0, 8.19, 0], [0.02, 0, 8.8]]}, {"site": "O1", "mean": -2.83, "tensor": [[-2.68, 1.47, -0.28], [1.29, -3.17, -0.52], [-0.29, -0.74, -2.64]]}, {"site": "O2", "mean": -2.9, "tensor": [[-2.88, -0.62, -1.69], [-0.71, -2.07, -0.1], [-1.48, 0.13, -3.75]]}, {"site": "O3", "mean": -2.88, "tensor": [[-3.17, -1.63, -1.19], [-1.61, -2.99, -0.59], [-1.04, -0.44, -2.49]]}], "infrared_active_frequencies_cm-1": [39, 63, 128, 155, 190, 198, 210, 218, 221, 226, 233, 249, 256, 262, 268, 275, 278, 318, 318, 331, 337, 367, 428, 431, 431, 432, 449, 468, 480, 509, 510, 523, 583, 584, 618, 628, 631, 682, 833], "permittivity_that_each_adds": [1.43, 1.27, 1.73, 1.11, 3.83, 0.04, 1.96, 1.46, 1.29, 5.58, 0.05, 0.01, 6.32, 0.09, 0.66, 0.97, 0.25, 0.27, 0.08, 0.0, 0.3, 0.32, 1.03, 0.2, 0.38, 0.0, 0.22, 1.14, 0.04, 0.55, 0.18, 0.57, 0.3, 0.24, 0.01, 0.07, 0.14, 0.01, 0.01], "other_optical_frequencies_cm-1": [66, 76, 100, 102, 121, 122, 135, 136, 160, 182, 195, 195, 200, 203, 210, 224, 229, 230, 242, 250, 267, 270, 281, 301, 302, 315, 320, 332, 332, 337, 344, 362, 368, 372, 392, 394, 402, 404, 424, 425, 426, 438, 445, 446, 448, 458, 472, 476, 512, 520, 539, 546, 594, 618, 622, 626, 640, 640, 642, 649, 690, 707, 742, 837, 848, 848], "highest_polar_longitudinal_frequency_cm-1": 839}, "ground_state": {"method": "r²SCAN+U", "program": "dft", "energy_above_hull_meV_per_atom": 10, "magnetic_order": "antiferromagnetic"}, "notes_on_the_results": {"notes": ["Perturbation theory here doesn't take r²SCAN with spin, so the electronic permittivity is HSE06's, on the same structure. The field's k-mesh was a little too coarse. So HSE06's response is corrected by half of the change that PBEsol+U shows from that mesh to a converged one, since HSE06's electronic permittivity changed by about that share in our tests. Uncorrected, the mean electronic permittivity is 6.01.", "Of the 34.1 that the ions add to the mean permittivity, 6.32 comes from the vibration at 256 cm⁻¹ (kinetic energy 59% O and 40% Fe), 5.58 from that at 226 cm⁻¹ (57% O and 42% Fe) and 3.83 from that at 190 cm⁻¹ (74% O and 25% Fe). The lowest vibration that adds 0.1 or more is at 39 cm⁻¹ (66% W and 25% Fe), and adds 1.43. The polar vibrations' mean frequency, weighted by what each adds and taken over inverse squares, is 134 cm⁻¹.", "The lowest optical vibration's kinetic energy is 66% W and 25% Fe, and the highest one's 99% O.", "The structure's symmetry forbids piezoelectricity.", "For comparison, the crystal was relaxed again and calculated wholly in PBEsol, with a U of 3.5 eV on Fe and 6.2 eV on W. Its volume there is 0.3% smaller. Its gap on the k-mesh is then 1.53 eV. That gives a mean electronic permittivity of 7.90 and a static one of 43.6, with the lowest vibration at 39 cm⁻¹. That relaxation, and any run in PBEsol with phonons or Berry phases, count in this record's times, but not in its values."]}, "run_times": {"this_property": ["r²SCAN+U finite-difference Γ-point phonons with their ground state (36 atoms, 40 k-points, spin-polarised): 45 min on 16 vCPUs (AMD EPYC).", "r²SCAN+U single point with Berry-phase polarisation, 28 runs (36 atoms, 84 k-points, spin-polarised): 4.8 to 13 min each on 16 vCPUs, summing to 3.4 h.", "HSE06 single point (36 atoms, 12 k-points, spin-polarised): 59 s on 16 vCPUs (AMD EPYC).", "HSE06 DFPT permittivity and Born charges with their ground state (36 atoms, 12 k-points, spin-polarised): 29 min on 32 vCPUs (AMD EPYC).", "PBEsol+U single point (36 atoms, 24 k-points, spin-polarised): 43 s on 4 vCPUs (AMD EPYC).", "PBEsol+U single point, 2 runs (36 atoms, 112 k-points, spin-polarised): 34 to 36 s each on 16 vCPUs (AMD EPYC).", "PBEsol+U single point with band energies, 4 runs (36 atoms, 112 k-points, spin-polarised): from 59 s (bands at 40 k-points) to 73 s (bands at 78 k-points) on 16 vCPUs (AMD EPYC), summing to 4.5 min.", "PBEsol+U DFPT permittivity and Born charges with their ground state (36 atoms, 12 k-points, spin-polarised): 5.0 min on 16 vCPUs (AMD EPYC).", "PBEsol+U DFPT permittivity and Born charges with their ground state (36 atoms, 40 k-points, 160-point k-mesh for the field's response in a reduced basis, spin-polarised): 8.9 min on 32 vCPUs (AMD EPYC).", "PBEsol+U relaxation (36 atoms, 24 k-points, spin-polarised, 6 steps): 24 s on 16 vCPUs (AMD EPYC).", "PBEsol+U DFPT Γ-point phonons, permittivity and Born charges with their ground state (36 atoms, 36 k-points, 288-point k-mesh for the field's response in a reduced basis, spin-polarised): 51 min on 32 vCPUs (AMD EPYC).", "Together these used 117 vCPU-hours."]}}